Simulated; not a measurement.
{"formula": "SrIrZnSn2", "space_group": "P4/nmm", "property": "Bader charges", "method": {"name": "r²SCAN, with Bader's analysis of the density", "program": "our DFT code", "known_error": "In our tests on over 100 crystals, our DFT code's and VASP's mean charges of an element differed by 0.01 e in the median, and by about 0.3 e at most, in perchlorates, where our DFT code's match a calculation with all the electrons."}, "notes": ["Sites are numbered by element in the order of the structure's list, and are given only where an element's atoms differ by 0.05 e or more.", "A Bader charge is not an oxidation state: in a salt it's usually smaller, and in an alloy it also counts how the atoms share the space.", "Our own script averages the atoms' charges, and gives any maximum of the density on a bond between two like atoms of a non-metal or metalloid to those atoms.", "Electrons between the atoms, as in an electride, count as an atom's unless the density has a maximum there.", "The values leave out spin–orbit coupling."], "values": {"mean_charges_e": {"Sr": 1.42, "Ir": -1.47, "Zn": -0.08, "Sn": 0.06}, "charges_of_unlike_sites_e": {"Sn1": 0.54, "Sn2": -0.41}, "mean_basin_volumes_Å3": {"Sr": 19.5, "Ir": 27.9, "Zn": 19.9, "Sn": 24.7}}, "structure": {"origin_choice": 2, "cell": {"a": 4.596, "c": 11.061}, "sites": [["Sr", "2c", 0.25, 0.25, 0.2524], ["Ir", "2c", 0.25, 0.25, 0.6219], ["Zn", "2a", 0.75, 0.25, 0], ["Sn", "2b", 0.75, 0.25, 0.5], ["Sn", "2c", 0.25, 0.25, 0.8579]], "relaxed_in": "r²SCAN", "starting_structure": "a calculated one from the Open Quantum Materials Database"}, "ground_state": {"method": "r²SCAN", "program": "our DFT code", "energy_above_hull_meV_per_atom": 33, "magnetic_order": "none"}, "run_times": {"this_property": ["Our DFT code, r²SCAN single point with Bader charges (10 atoms, 384 k-points): 27 s on 4 vCPUs (AMD EPYC)."]}}